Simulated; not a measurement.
{"formula": "RbGd2CuSe4", "space_group": "Cmcm", "property": "a calculation that gave no result", "of": {"calculation": "magnetocrystalline anisotropy", "settings": {"functional": "r2SCAN", "self-consistent": true}}, "method": {"name": "magnetocrystalline anisotropy, for the crystal as relaxed in r²SCAN+rVV10", "program": "dft"}, "notes": ["The remaining notes are on the crystal's structure and ground state.", "r²SCAN+rVV10 can choose the wrong magnetic order, or give one to a crystal that really has none."], "caution": "The crystal's structure or ground state is in some doubt; see the notes after the results.", "structure": {"cell": {"a": 4.139, "b": 14.245, "c": 14.341}, "sites": [["Rb", "4c", 0, 0.1089, 0.25], ["Gd", "8f", 0, 0.3655, 0.0627], ["Cu", "4c", 0, 0.8372, 0.25], ["Se", "4a", 0, 0, 0], ["Se", "4c", 0, 0.4293, 0.25], ["Se", "8f", 0, 0.2633, 0.6117]], "relaxed_in": "r²SCAN+rVV10", "starting_structure": "a measured one from the Crystallography Open Database"}, "ground_state": {"method": "r²SCAN+rVV10", "program": "dft", "energy_above_hull_meV_per_atom": 0, "magnetic_order": "antiferromagnetic"}, "notes_on_the_results": {"notes": ["The anisotropy is not settled, since the spins' response to spin–orbit coupling comes out unstable. An unstable response may be the method's fault, or the calculated collinear order may be no minimum.", "The remaining notes are on the crystal's structure and ground state.", "At its size, the gap in r²SCAN+rVV10 is typically 20 to 40% too narrow, by our tests, and can be under half the real one."]}, "run_times": {"this_calculation": ["r²SCAN single point with force-theorem magnetic anisotropy, stopped by an error, 3 runs (16 atoms, 24 k-points, spin-polarised): 1.9 to 3.0 min each on 16 vCPUs (AMD EPYC), summing to 6.9 min."]}}